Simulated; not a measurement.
{"formula": "KMnF4", "space_group": "P2_1/c", "property": "lattice thermal conductivity", "of": {"temperature_K": 300}, "method": {"name": "the phonons' Boltzmann equation with three-phonon, four-phonon and isotope scattering but none by spins, and wave-like tunnelling between branches, on forces from r²SCAN+U", "program": "The DFT code, phono3py 4.13 and FourPhonon 1.3, with our own scripts for the force constants", "known_error": "In our test of r²SCAN near 300 K on 7 crystals with such strongly damped phonons, it was typically a factor of 1.4 from the measured value, and mostly too low. None of those was a metal or a magnet, or held hydrogen."}, "notes": ["The conductivity is a mean over directions, for the perfect lattice as it is at 0 K, whether or not that survives to this temperature.", "The force constants were fitted to the forces in 70 randomly displaced supercells, with Born charges found by perturbation theory with PBEsol+U, on the crystal as relaxed in that, with a U of 3.9 eV on Mn.", "The forces are those of the ferromagnetic state that was calculated, at 0 K. Heat that the spins carry is left out, and so is their scattering of phonons. That scattering would lower the lattice's part, above all where the spins are disordered. In our test at 300 K, MnF₂, MnO and MnTe, and NiO and Fe₂O₃ with a U, came out at 0.7 to 1.4 times their measured conductivities, but Cr₂O₃ at 3.4 times.", "The strongest bonds set the cubic forces' share, which says little of a loosely held atom.", "The carriers' medians are weighted by the heat that each mode carries, and that of the free path needn't be the product of the other two. These medians follow whichever modes still carry the heat, so more scattering can raise them.", "Branches are counted from the lowest at each wavevector.", "The phonons' mesh has 175 wavevectors, and a listed mode's share of the heat is that of all its equivalent wavevectors together. The modes nearest Γ also stand for the longer waves that the mesh misses, so their shares, and those of the lowest frequencies, depend on the mesh. The four-phonon rates are sampled at random, so the lifetime and share of a mode that is scattered mostly that way can be far off.", "Tunnelling between branches is in the conductivity, and is left out of the shares of the heat and of the medians.", "An element's sites are numbered in the order in which the structure lists them.", "The heat capacity and the diffusivity too are the vibrations' alone.", "Wavevectors q are in the reciprocal axes of the conventional cell.", "The remaining notes are on the crystal's structure and ground state.", "In our tests on five chlorides and bromides, the gap in r²SCAN with a U was up to 1.5 eV too narrow. We have tested no fluoride, whose gap may be several eV too narrow.", "r²SCAN+U can choose the wrong magnetic order, or give one to a crystal that really has none."], "caution": "Some of these results are doubtful; see the notes after them.", "values": {"conductivity_W_per_m_K": 1.2, "conductivity_by_axis_W_per_m_K": {"a": 0.85, "b": 1.4, "c": 1.5}, "isotopically_pure_conductivity_W_per_m_K": 1.2, "conductivity_in_100_nm_grains_W_per_m_K": 1.2, "conductivity_by_axis_within_one_100_nm_grain_W_per_m_K": {"a": 0.81, "b": 1.3, "c": 1.4}, "frequency_below_which_heat_is_carried_in_100_nm_grains_cm-1": {"50%": 65, "90%": 530}, "percent_of_heat_by_the_lowest_three_branches_in_100_nm_grains": 39, "lattice_thermal_diffusivity_mm2_per_s": 0.49, "isochoric_heat_capacity_MJ_per_m3_K": 2.5, "heat_carriers": {"median_free_path_nm": 2.8, "median_speed_km_per_s": 2.2, "median_lifetime_ps": 1.2, "percent_of_heat_capacity_that_carries_half_the_heat": 2.1}, "frequency_below_which_heat_is_carried_cm-1": {"50%": 61, "90%": 521}, "percent_of_heat_by_frequency_cm-1": {"0 to 100": 67, "100 to 200": 12, "200 to 300": 5, "300 to 400": 4, "400 to 500": 1, "500 to 600": 3, "600 to 700": 7}, "percent_of_heat_by_branch": {"1": 13, "2": 21, "3": 7, "4": 17, "5": 3, "6": 2, "7 to 72": 37}, "modes_that_carry_the_most_heat": [{"branch": 4, "at": "q = (0, 1/5, 0)", "equivalent_wavevectors": 2, "frequency_cm-1": 47, "speed_km_per_s": 5.1, "lifetime_ps": 4.0, "percent_of_heat": 3.7}, {"branch": 2, "at": "q = (0, 1/5, 1/5)", "equivalent_wavevectors": 4, "frequency_cm-1": 42, "speed_km_per_s": 3.2, "lifetime_ps": 5.9, "percent_of_heat": 3.6}, {"branch": 4, "at": "q = (1/7, 0, 0)", "equivalent_wavevectors": 2, "frequency_cm-1": 36, "speed_km_per_s": 4.2, "lifetime_ps": 6.0, "percent_of_heat": 3.4}, {"branch": 2, "at": "q = (0, 1/5, 0)", "equivalent_wavevectors": 2, "frequency_cm-1": 21, "speed_km_per_s": 2.4, "lifetime_ps": 12, "percent_of_heat": 2.5}, {"branch": 1, "at": "q = (0, 0, 1/5)", "equivalent_wavevectors": 2, "frequency_cm-1": 21, "speed_km_per_s": 2.5, "lifetime_ps": 7.7, "percent_of_heat": 1.7}, {"branch": 4, "at": "q = (0, 0, 1/5)", "equivalent_wavevectors": 2, "frequency_cm-1": 49, "speed_km_per_s": 5.4, "lifetime_ps": 1.7, "percent_of_heat": 1.7}, {"branch": 2, "at": "q = (0, 0, 1/5)", "equivalent_wavevectors": 2, "frequency_cm-1": 22, "speed_km_per_s": 2.7, "lifetime_ps": 5.2, "percent_of_heat": 1.4}, {"branch": 4, "at": "q = (0, 1/5, 1/5)", "equivalent_wavevectors": 4, "frequency_cm-1": 60, "speed_km_per_s": 4.4, "lifetime_ps": 1.1, "percent_of_heat": 1.2}], "heat_capacity_weighted_anharmonic_linewidth_percent_of_frequency": 6.2, "cubic_forces_at_classical_thermal_displacements_percent_of_harmonic": 20, "four_phonon_percent_of_heat_carrying_phonons_scattering": 18, "tunnelling_percent_of_conductivity": 38}, "structure": {"cell": {"a": 5.753, "b": 7.673, "c": 7.731, "beta": 90.62}, "sites": [["K", "4e", 0.4867, 0.1932, 0.2466], ["Mn", "2a", 0, 0, 0], ["Mn", "2c", 0, 0, 0.5], ["F", "4e", 0.0978, 0.5205, 0.2332], ["F", "4e", 0.1214, 0.2305, 0.0018], ["F", "4e", 0.2907, 0.5624, 0.9338], ["F", "4e", 0.2896, 0.5785, 0.5555]], "relaxed_in": "r²SCAN+U (U = 1.7 eV on Mn)", "starting_structure": "a measured one from the Crystallography Open Database"}, "ground_state": {"method": "r²SCAN+U", "program": "dft", "energy_above_hull_meV_per_atom": 0, "magnetic_order": "ferromagnetic", "kind_of_order_is_decided_in_this_method": false}, "notes_on_the_results": {"notes": ["The conductivity would be 19% higher without four-phonon scattering, and 2% lower in the relaxation-time approximation.", "Our own correction for the longest sound waves, which phono3py's mesh samples poorly, gives 8% of the conductivity.", "The grains' walls are taken to scatter every phonon. The conductivity in grains includes 0.46 W/(m K) of tunnelling, which was calculated again with the walls' scattering added to the modes' widths. The values by axis within one grain include tunnelling.", "Tunnelling isn't calculated again for the mean values without four-phonon scattering and with one isotope of each element, but is held at 0.46 W/(m K).", "By the fitted force constants, the lowest optical mode at Γ is 26 cm⁻¹, with 95% of its kinetic energy on F (53% on F1 and 40% on F2); and the lowest mode of the waves that double the cell, at q = (1/2, 0, 0), is 15 cm⁻¹, with 91% of its kinetic energy on F (48% on F1 and 36% on F2). Under 40 cm⁻¹ the fit can be off by tens of cm⁻¹, and can hide a weak instability. A mode can be low because its atoms are heavy, so these shares needn't show which atom is held most loosely. But a separate calculation by frozen waves gave 25 cm⁻¹ for the lowest mode of the waves that double the cell. So at least one of the two calculations is off there, and the conductivity may be too.", "At 300 K its phonons are strongly damped. Heat then also shifts their frequencies, which is left out, and can change the value by a third or more.", "A separate calculation of its harmonic spectrum, by frozen waves, found no imaginary mode at its own wavevectors.", "The remaining notes are on the crystal's structure and ground state.", "The magnetic order is undecided, since the lowest states are too close to rank with confidence."]}, "run_times": {"this_property": ["Drawing of randomly displaced supercells: 3 s on 4 vCPUs (AMD EPYC).", "r²SCAN+U single point, 74 runs (spin-polarised): from 17 s (96 atoms, 2 k-points) to 93 s (120 atoms, 2×2×2 k-mesh) on 16 vCPUs, summing to 46 min.", "PBEsol+U single point, 4 runs (24 atoms, spin-polarised): from 11 s (16 k-points, light settings) to 26 s (36 k-points) on 4 vCPUs (AMD EPYC), summing to 74 s.", "PBEsol+U single point (24 atoms, 120 k-points, spin-polarised): 16 s on 16 vCPUs (AMD EPYC).", "PBEsol+U search for the lowest filling of the orbitals, 2 runs (24 atoms, 12 k-points, spin-polarised, light settings): 15 to 23 s each on 4 vCPUs (AMD EPYC).", "PBEsol+U relaxation (24 atoms, 36 k-points, spin-polarised, 6 steps): 18 s on 16 vCPUs (AMD EPYC).", "PBEsol+U single point with band energies, 2 runs (24 atoms, 120 k-points, spin-polarised): 21 s (bands at 35 k-points) and 27 s (bands at 74 k-points) on 16 vCPUs (AMD EPYC).", "PBEsol+U DFPT permittivity and Born charges with their ground state (24 atoms, 48 k-points, further k-points of its own for the field's response, spin-polarised): 63 s on 16 vCPUs (AMD EPYC).", "phono3py and FourPhonon, phonon Boltzmann transport with three-phonon scattering and randomly sampled four-phonon processes, after a fit of force constants to given forces (24 atoms, 175 three-phonon q-points): 9.1 min on 16 vCPUs (Intel Xeon).", "Together these used 16 vCPU-hours."]}}